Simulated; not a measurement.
{"formula": "LaCoNiSi2", "space_group": "I-4m2", "property": "band gap", "method": {"name": "HSE06, without phonons or spin–orbit coupling", "program": "dft", "known_error": "In our tests HSE06 closed several narrow gaps, of up to 0.3 eV, and an optical one of 0.75 eV. A zero can also be false where the real crystal has a lower symmetry."}, "notes": ["The remaining notes are on the crystal's structure and ground state.", "r²SCAN can give a metal moments that are too large, or that the real one lacks, and can choose the wrong order."], "structure": {"cell": {"a": 4.078, "c": 9.798}, "sites": [["La", "2a", 0, 0, 0], ["Co", "2c", 0, 0.5, 0.25], ["Ni", "2d", 0, 0.5, 0.75], ["Si", "4e", 0, 0, 0.3646]], "relaxed_in": "r²SCAN", "starting_structure": "a calculated one from the Alexandria database"}, "values": {"band_gap_eV": 0.0}, "ground_state": {"method": "r²SCAN", "program": "dft", "energy_above_hull_meV_per_atom": 0, "band_gap_eV": 0.0, "magnetic_order": "ferromagnetic"}, "notes_on_the_results": {"notes": ["Neither spin has a gap at the Fermi level in HSE06."]}, "run_times": {"this_property": ["HSE06 single point with band energies (5 atoms, 243 k-points, bands at 13 k-points, spin-polarised): 6.9 min on 16 vCPUs (AMD EPYC).", "HSE06 single point (5 atoms, 243 k-points, spin-polarised): 87 s on 16 vCPUs (AMD EPYC).", "Together these used 2.2 vCPU-hours."]}}